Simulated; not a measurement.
{"formula": "BiNiO3", "space_group": "P-1", "property": "surface energy and band edges", "of": {"face": "(1 1 2)", "termination": "O, with O at 0.10 Å and 2 O at 0.25 Å beneath it as cut"}, "method": {"name": "r²SCAN+U (U = 2.4 eV on Ni) on a slab, with HSE06 for the band edges that are marked so", "program": "dft", "known_error": "Magnets with a gap are untested, and on ten faces of other crystals ionisation energies were on average 0.8 eV too low in r²SCAN and 0.4 eV off in HSE06, and up to 1.7 and 1.1 too low. No slab in those tests had a U."}, "notes": ["The slab was started in the crystal's magnetic order, and no other was tried at the face.", "The moments are sizes, for each element's outermost atoms, however deep those lie. Each is within a sphere whose radius is about 0.4 of its atom's shortest bond, so a change in that bond at the face changes the value by that alone.", "The cut breaks 9.5 Bi–O (2.36 to 2.49 Å) and 9.5 Ni–O (2.02 to 2.10 Å) bonds per nm², for the two new faces together.", "With a U, the d or f electrons at a face may have several states, and no other was sought.", "The slab is bare and stoichiometric. A learned potential (PET-OMat) chose its cut and starting positions, from which r²SCAN+U relaxed it, with its middle held. A reconstruction may have been missed.", "The remaining notes are on the crystal's structure and ground state.", "The measured crystal that matches it was made under high pressure, and may be only metastable at normal pressure.", "In our tests on oxides of divalent Mn or Ni, the gap in r²SCAN with a U was mostly too narrow, by up to 1.8 eV.", "r²SCAN+U can choose the wrong magnetic order, or give one to a crystal that really has none."], "values": {"surface_energy_J_per_m2": 0.91, "ionisation_energy_eV": 6.38, "electron_affinity_eV": 5.5, "ionisation_energy_hse06_eV": 6.79, "electron_affinity_hse06_eV": 5.27, "gap_at_face_eV": 0.89, "tensile_surface_stress_averaged_over_directions_N_per_m": 1.1, "outer_atoms_move_out_from_slab_middle_A": {"O": -0.31}, "moment_within_spheres_of_topmost_atoms_μB": {"Ni": 1.63}, "their_moment_within_spheres_in_the_crystal_μB": {"Ni": 1.66}}, "structure": {"cell": {"a": 5.403, "b": 5.666, "c": 7.735, "alpha": 87.88, "beta": 90.05, "gamma": 88.28}, "sites": [["Bi", "2i", 0.0087, 0.445, 0.2311], ["Bi", "2i", 0.4891, 0.9406, 0.2774], ["Ni", "1a", 0, 0, 0], ["Ni", "1b", 0, 0, 0.5], ["Ni", "1e", 0.5, 0.5, 0], ["Ni", "1h", 0.5, 0.5, 0.5], ["O", "2i", 0.1434, 0.965, 0.7494], ["O", "2i", 0.1658, 0.6719, 0.0306], ["O", "2i", 0.2152, 0.7302, 0.4128], ["O", "2i", 0.3169, 0.1658, 0.086], ["O", "2i", 0.3281, 0.1874, 0.4566], ["O", "2i", 0.3933, 0.422, 0.7589]], "relaxed_in": "r²SCAN+U (U = 2.4 eV on Ni)", "starting_structure": "a measured one from the Crystallography Open Database", "slab": {"atoms": 120, "thickness_A": 16.8, "surface_cell": {"a": 7.71, "b": 10.94, "gamma": 90.9}}}, "ground_state": {"method": "r²SCAN+U", "program": "dft", "energy_above_hull_meV_per_atom": 26, "magnetic_order": "ferrimagnetic"}, "notes_on_the_results": {"notes": ["The values leave out spin–orbit coupling, which takes the crystal's gap from 0.89 to 0.90 eV, and can move both band edges.", "The remaining notes are on the crystal's structure and ground state.", "Its opposed Ni moments are equal, as in an antiferromagnet, and it counts as ferrimagnetic only because no symmetry relates their sites."]}, "run_times": {"this_property": ["The learned potential PET-OMat, first guess at the structure, which DFT may not use (20 atoms): 13 s on 4 vCPUs (AMD EPYC).", "The learned potential PET-OMat, screening and relaxations of candidate slabs, 6 runs: from 71 s (at most 96 atoms, 1 face) to 5.7 min (at most 96 atoms, 14 faces) on 16 vCPUs, summing to 15 min.", "r²SCAN+U single point, 17 runs (spin-polarised): from 37 s (20 atoms, 140 k-points) to 19 min (60 atoms, 30 k-points, cell with vacuum) on 16 vCPUs, summing to 98 min.", "r²SCAN+U single point, 11 runs (spin-polarised): from 3.6 min (20 atoms, 840 k-points) to 3.9 h (120 atoms, 35 k-points, cell with vacuum) on 32 vCPUs, summing to 10 h.", "r²SCAN+U relaxation in a fixed cell, 5 runs (spin-polarised, cell with vacuum): from 9.8 min (40 atoms, 20 k-points, 7 steps) to 71 min (80 atoms, 9 k-points, 21 steps) on 16 vCPUs (AMD EPYC), summing to 3.1 h.", "r²SCAN+U relaxation in a fixed cell, 3 runs (120 atoms, 9 k-points, spin-polarised, cell with vacuum): from 32 min (7 steps) to 58 min (13 steps) on 32 vCPUs (AMD EPYC), summing to 2.1 h.", "r²SCAN+U single point with band energies, 3 runs (spin-polarised): from 32 s (20 atoms, 32 k-points, bands at 1 k-point) to 21 min (60 atoms, 30 k-points, bands at 38 k-points, cell with vacuum) on 16 vCPUs, summing to 23 min.", "r²SCAN+U single point with band energies, 3 runs (120 atoms, 12 k-points, bands at 17 k-points, spin-polarised, cell with vacuum): 12 to 19 min each on 32 vCPUs, summing to 43 min.", "HSE06 single point with band energies (20 atoms, 32 k-points, bands at 4 k-points, spin-polarised): 5.0 min on 16 vCPUs (AMD EPYC).", "HSE06 single point (40 atoms, 9 k-points, spin-polarised, cell with vacuum): 32 min on 16 vCPUs (AMD EPYC).", "HSE06 single point (80 atoms, 6 k-points, spin-polarised, cell with vacuum): 3.6 h on 32 vCPUs (AMD EPYC).", "r²SCAN+U single point, with its SCF unconverged, 2 runs (spin-polarised, cell with vacuum): 40 min (120 atoms, 12 k-points) and 51 min (60 atoms, 70 k-points) on 32 vCPUs (AMD EPYC).", "r²SCAN+U single point, out of memory (60 atoms, 70 k-points, spin-polarised, cell with vacuum): 8 s on 32 vCPUs (AMD EPYC).", "HSE06 single point, unfinished, 2 runs (80 atoms, 6 k-points, spin-polarised, cell with vacuum): 5.0 h each on 32 vCPUs (AMD EPYC).", "Together these used 1001 vCPU-hours.", "These runs were for 7 cuts of its faces together."]}}